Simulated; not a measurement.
{"material": "amorphous SiO₂/largely crystalline HfO₂ with an oxide layer of 75% Ce and 25% Dy", "family": "dipole layers between amorphous silica and largely crystalline hafnia", "design": {"dopant": "Ce", "codopant": "Dy", "share": 25}, "added_cations_1e14_per_cm2": {"Ce": 5.44, "Dy": 1.81}, "method": "Learned potentials made this structure. NEP89 quenched the two films, and PET-MAD relaxed them, and then, with every mass set to 25 u, melted the middle of the stack at 5000 K, held it at 3200 K for 4.5 ps, cooled it to 1400 K in 9 ps and then to 100 K, and relaxed it. r²SCAN in our DFT code at 500 eV (PAW, Γ point, dipole correction) then relaxed it for up to 12 steps, towards 0.12 eV/Å. Atoms tagged 0 stayed where the potentials put them, and those tagged 2 moved as one body. The undoped stacks' and crystalline oxides' values were calculated beforehand in our DFT code, with the same PAW files. A threshold shift is the vacuum step of a blank, which is the same stack with a layer of HfO₂, less this stack's. The learned potential is poor for open 4f shells, so it melted Y in place of Dy, and only the DFT relaxation tells the two apart. There Dy is trivalent, with its 4f electrons held in the core, so their levels are left out of the gap.", "check_against_measurements": "This method missed its check: for six elements, differences between mean shifts were 0.32 V off, where 0.25 was allowed and predicting no change gives 0.44. That supports a large change's direction, and not its size. The other quantities are unchecked. No measured shift was compared for Ce. Measured with Dy alone, in other stacks: about −0.25 V from a 1 nm cap, of which an unknown share reached the interface (Van Elshocht et al., Journal of Vacuum Science and Technology B 27, 209, 2009).", "limits": "There is no silicon channel, gate metal or fixed charge, and the layer was put at the interface by hand. The potentials have no explicit long-range electrostatics. PET-MAD's energies favour large dipoles more than r²SCAN's do, so it probably exaggerates differences between layers. The slab's free faces can set its gap. The melt's height is fixed by an assumed volume for each oxide, which the added thickness mostly repeats.", "note": "This is one small glass. Its step scatters from glass to glass by 0.6 to 1.2 V, depending on the layer, so only the mean of many is a prediction. A state's shares are as our DFT code divides it among the atoms, and another division would give other shares.", "caution": "Some of these results are doubtful; see the notes after them.", "zero_of_the_shifts": "The blank only adds HfO₂ to HfO₂, which should shift nothing, yet its vacuum step lies 0.26 ± 0.05 V from that of the stack with no layer, for an unknown cause. So the zero of these shifts is unsure by about that much, and those from the blank were mostly more negative than the measured ones.", "threshold_shift_of_all_cells_V": {"mean": -0.391, "standard_error": 0.057, "cells": 126, "mean_from_the_stack_with_no_layer": -0.13}, "r2SCAN": {"vacuum_step_hafnia_less_silica_eV": -0.799, "slab_gap_eV": 1.411, "highest_filled_state_shares": {"Si": 0.0, "O": 0.95, "Hf": 0.04, "Ce": 0.0, "Dy": 0.0}, "lowest_empty_state_shares": {"Si": 0.0, "O": 0.04, "Hf": 0.0, "Ce": 0.96, "Dy": 0.0}, "threshold_shift_V": -0.827, "largest_force_left_eV_per_angstrom": 0.116, "dopants": {"Ce": {"effective_coordination_number": 5.07, "oxygen_bond_angstrom": 2.243, "share_of_its_oxygens_on_Si": 0.43, "share_of_its_oxygens_on_Hf": 0.57}, "Dy": {"effective_coordination_number": 6.01, "oxygen_bond_angstrom": 2.293, "share_of_its_oxygens_on_Si": 0.38, "share_of_its_oxygens_on_Hf": 0.62}}, "Si_O_Si_bridges": 41, "oxygens_on_one_Si": 14, "O_O_bonds": 0}, "structure_from_the_learned_potentials": {"cell_angstrom": [10.5, 10.5, 29.0], "elements": "Si Si O O Si O O Si O Si Si Si O O O O Si Si O O O O Si O O O O O Si O Si O O O O O Si O Si O Si O O O O O O O O O Si O Si Si Si Si O Si O O O O O Si Si O O O O O O Si O O O O O O Hf O O O O O Hf O O Hf O Hf O O Hf O O O Hf Hf O Hf Hf O O Hf O O O O Hf Hf O Hf Hf Hf O O O O Hf O O O O O O O Hf O Hf Hf O O Hf O O O O Hf Hf Hf O Hf O O O O O Ce O O O Ce O O Ce O Dy Ce O O Dy O Ce Ce O O O", "tags": "10011110111001011101001010100101101010011100011111101000111000010011101011221221211222222111112112122221121222212121111222111111212221212121112211111111111111111111111", "positions_angstrom": [[7.646, 3.546, 11.944], [10.06, 7.42, 6.107], [2.42, 7.739, 7.245], [3.801, 7.619, 9.339], [7.477, 0.754, 12.402], [0.607, 3.511, 9.227], [6.01, 5.986, 9.472], [6.4, 3.985, 6.653], [5.042, 10.405, 10.097], [10.11, 5.766, 15.715], [10.278, 10.056, 13.005], [7.18, 6.887, 5.8], [9.618, 8.591, 7.158], [2.42, 0.68, 10.354], [2.889, 2.609, 8.169], [0.766, 9.388, 9.532], [10.324, 3.772, 13.413], [7.204, 4.859, 9.395], [6.654, 5.325, 5.71], [9.766, 6.189, 12.165], [2.307, 5.9, 5.449], [6.117, 7.909, 5.07], [4.502, 6.279, 10.007], [0.992, 3.598, 6.643], [3.947, 4.712, 9.78], [8.722, 7.001, 5.241], [0.139, 6.983, 9.766], [6.251, 1.048, 8.217], [8.091, 9.01, 7.523], [2.959, 7.948, 16.583], [3.432, 8.661, 8.095], [1.226, 4.075, 12.611], [10.174, 8.991, 11.779], [0.709, 1.144, 8.091], [7.103, 3.545, 10.383], [4.889, 4.062, 7.223], [8.192, 6.244, 11.832], [2.571, 5.163, 7.924], [4.986, 8.916, 5.695], [1.829, 7.564, 11.481], [1.609, 0.151, 9.059], [6.509, 10.196, 13.116], [0.806, 8.001, 5.203], [0.138, 6.085, 6.868], [6.625, 2.439, 6.072], [3.974, 1.518, 12.148], [7.387, 0.743, 10.774], [0.138, 2.521, 14.369], [9.032, 0.56, 12.809], [8.37, 5.714, 10.185], [3.253, 7.819, 12.202], [2.778, 10.134, 8.088], [0.558, 8.247, 10.662], [1.266, 2.675, 7.978], [3.678, 4.028, 8.289], [6.469, 0.862, 6.592], [4.324, 6.694, 11.59], [3.832, 0.298, 11.149], [7.393, 7.557, 12.264], [7.447, 4.266, 7.852], [7.717, 10.283, 6.536], [4.834, 8.659, 7.301], [3.55, 8.438, 5.008], [6.554, 0.142, 9.539], [1.484, 5.181, 6.698], [7.299, 7.582, 7.286], [1.686, 0.8, 16.7], [7.55, 9.444, 9.0], [9.31, 3.492, 12.084], [5.354, 0.035, 5.667], [3.714, 9.34, 11.909], [2.321, 7.546, 5.63], [2.588, 5.926, 18.164], [5.059, 0.69, 20.03], [3.652, 4.239, 23.941], [6.098, 7.733, 23.988], [0.37, 9.238, 19.247], [6.417, 5.981, 22.176], [7.534, 0.733, 22.456], [7.289, 5.025, 12.497], [3.696, 5.978, 21.98], [9.146, 7.026, 15.956], [0.08, 6.547, 18.905], [8.951, 9.481, 21.979], [7.535, 4.232, 22.462], [8.905, 7.733, 23.937], [3.651, 0.734, 23.931], [2.286, 7.73, 22.458], [6.092, 0.728, 23.981], [3.462, 1.894, 16.551], [5.12, 7.533, 19.63], [7.092, 8.749, 15.611], [9.055, 9.543, 19.912], [10.162, 4.204, 20.102], [8.899, 0.735, 23.933], [9.615, 4.847, 14.42], [1.565, 7.83, 18.309], [10.199, 5.981, 23.565], [8.127, 7.751, 20.356], [2.286, 4.232, 22.462], [4.951, 9.479, 23.56], [6.416, 2.483, 22.174], [1.171, 9.482, 22.178], [6.496, 0.632, 18.582], [0.492, 8.846, 16.809], [6.096, 4.228, 23.992], [7.678, 4.193, 20.233], [8.945, 2.486, 21.98], [4.948, 5.98, 23.568], [2.282, 0.733, 22.461], [3.696, 2.489, 21.982], [8.953, 5.908, 19.854], [7.537, 7.731, 22.462], [3.891, 2.448, 19.878], [1.167, 5.98, 22.171], [5.125, 2.075, 17.814], [3.509, 0.623, 14.977], [7.678, 0.636, 20.295], [9.116, 2.496, 19.868], [8.903, 4.239, 23.938], [3.699, 9.479, 21.976], [1.166, 2.482, 22.171], [2.466, 0.882, 20.374], [2.716, 9.657, 18.472], [2.594, 4.237, 20.34], [1.207, 6.11, 15.543], [1.209, 0.652, 18.792], [5.069, 5.609, 17.743], [10.198, 9.48, 23.567], [6.572, 4.183, 18.238], [0.848, 7.729, 23.988], [0.842, 0.733, 23.99], [4.948, 2.481, 23.567], [7.259, 3.808, 16.378], [0.846, 4.229, 23.988], [10.195, 0.826, 20.207], [3.655, 7.732, 23.93], [4.092, 9.306, 19.821], [10.197, 2.482, 23.565], [3.928, 5.84, 19.706], [7.717, 2.339, 18.369], [9.059, 9.118, 16.121], [6.422, 9.48, 22.168], [8.945, 5.983, 21.98], [10.067, 4.632, 16.908], [2.565, 2.5, 18.345], [5.365, 6.85, 15.419], [9.016, 2.67, 16.218], [2.619, 7.677, 20.224], [5.374, 9.536, 18.068], [10.141, 9.251, 14.407], [6.04, 8.238, 13.828], [7.092, 2.306, 12.802], [8.772, 0.658, 16.067], [0.396, 5.092, 10.653], [3.178, 3.431, 15.396], [1.079, 4.307, 18.543], [3.36, 6.004, 15.791], [3.329, 7.689, 13.808], [5.079, 4.085, 19.761], [2.415, 2.13, 13.496], [10.402, 2.301, 18.207], [1.978, 9.552, 15.335], [6.251, 7.557, 17.506], [8.067, 9.535, 18.114], [7.613, 5.93, 18.31], [1.261, 0.208, 13.199]]}, "structure_after_r2SCAN": {"cell_angstrom": [10.5, 10.5, 29.0], "elements": "Si Si O O Si O O Si O Si Si Si O O O O Si Si O O O O Si O O O O O Si O Si O O O O O Si O Si O Si O O O O O O O O O Si O Si Si Si Si O Si O O O O O Si Si O O O O O O Si O O O O O O Hf O O O O O Hf O O Hf O Hf O O Hf O O O Hf Hf O Hf Hf O O Hf O O O O Hf Hf O Hf Hf Hf O O O O Hf O O O O O O O Hf O Hf Hf O O Hf O O O O Hf Hf Hf O Hf O O O O O Ce O O O Ce O O Ce O Dy Ce O O Dy O Ce Ce O O O", "tags": "10011110111001011101001010100101101010011100011111101000111000010011101011221221211222222111112112122221121222212121111222111111212221212121112211111111111111111111111", "positions_angstrom": [[7.587, 3.424, 11.889], [10.06, 7.42, 6.107], [2.42, 7.739, 7.245], [3.798, 7.595, 9.321], [7.379, 0.625, 12.392], [0.593, 3.493, 9.217], [5.999, 5.965, 9.448], [6.4, 3.985, 6.653], [4.985, 10.3, 10.016], [9.966, 5.328, 15.64], [10.144, 9.784, 12.9], [7.18, 6.887, 5.8], [9.618, 8.591, 7.158], [2.36, 0.618, 10.356], [2.889, 2.609, 8.169], [0.742, 9.323, 9.42], [10.255, 3.498, 13.264], [7.162, 4.804, 9.394], [6.654, 5.325, 5.71], [9.728, 6.094, 12.17], [2.307, 5.9, 5.449], [6.117, 7.909, 5.07], [4.492, 6.253, 9.974], [0.992, 3.598, 6.643], [3.943, 4.683, 9.78], [8.722, 7.001, 5.241], [0.016, 6.885, 9.63], [6.251, 1.048, 8.217], [8.091, 9.01, 7.523], [2.867, 7.42, 16.398], [3.432, 8.661, 8.095], [1.17, 3.856, 12.52], [10.004, 8.857, 11.572], [0.709, 1.144, 8.091], [6.979, 3.48, 10.353], [4.889, 4.062, 7.223], [8.151, 6.13, 11.827], [2.571, 5.163, 7.924], [4.986, 8.916, 5.695], [1.728, 7.468, 11.307], [1.577, 0.119, 9.03], [6.366, 10.084, 13.062], [0.806, 8.001, 5.203], [0.138, 6.085, 6.868], [6.625, 2.439, 6.072], [3.977, 1.393, 12.103], [7.298, 0.702, 10.768], [0.053, 2.198, 14.147], [8.92, 0.335, 12.8], [8.34, 5.604, 10.2], [3.12, 7.731, 12.084], [2.778, 10.134, 8.088], [0.453, 8.158, 10.489], [1.266, 2.675, 7.978], [3.678, 4.028, 8.289], [6.469, 0.862, 6.592], [4.264, 6.634, 11.558], [3.8, 0.196, 11.09], [7.31, 7.436, 12.182], [7.447, 4.266, 7.852], [7.717, 10.283, 6.536], [4.834, 8.659, 7.301], [3.55, 8.438, 5.008], [6.509, 0.097, 9.512], [1.484, 5.181, 6.698], [7.299, 7.582, 7.286], [1.602, 0.363, 16.431], [7.54, 9.428, 8.994], [9.252, 3.328, 11.917], [5.354, 0.035, 5.667], [3.636, 9.234, 11.83], [2.321, 7.546, 5.63], [2.529, 5.355, 17.922], [5.014, 0.141, 19.769], [3.598, 3.661, 23.685], [6.043, 7.155, 23.732], [0.339, 8.655, 19.087], [6.363, 5.403, 21.92], [7.48, 0.155, 22.2], [7.272, 4.897, 12.489], [3.642, 5.4, 21.724], [8.988, 6.581, 15.898], [0.014, 5.978, 18.657], [8.897, 8.903, 21.724], [7.48, 3.654, 22.206], [8.851, 7.156, 23.681], [3.597, 0.156, 23.676], [2.232, 7.152, 22.202], [6.038, 0.151, 23.725], [3.407, 1.414, 16.34], [5.03, 6.975, 19.344], [7.01, 8.334, 15.398], [9.008, 8.974, 19.682], [10.102, 3.639, 19.857], [8.845, 0.157, 23.677], [9.502, 4.521, 14.272], [1.473, 7.27, 18.082], [10.145, 5.403, 23.309], [8.068, 7.18, 20.09], [2.232, 3.654, 22.206], [4.896, 8.901, 23.304], [6.362, 1.905, 21.918], [1.117, 8.904, 21.922], [6.456, 0.089, 18.33], [0.406, 8.446, 16.642], [6.042, 3.65, 23.736], [7.614, 3.623, 19.977], [8.89, 1.908, 21.724], [4.894, 5.402, 23.312], [2.228, 0.155, 22.205], [3.641, 1.911, 21.726], [8.884, 5.337, 19.605], [7.483, 7.153, 22.206], [3.831, 1.888, 19.651], [1.112, 5.403, 21.915], [5.071, 1.541, 17.568], [3.463, 0.172, 14.773], [7.627, 0.072, 20.035], [9.05, 1.937, 19.613], [8.849, 3.661, 23.682], [3.644, 8.901, 21.72], [1.111, 1.904, 21.915], [2.426, 0.286, 20.112], [2.656, 9.139, 18.177], [2.524, 3.676, 20.087], [1.061, 5.673, 15.51], [1.141, 0.092, 18.543], [4.994, 5.063, 17.423], [10.144, 8.903, 23.311], [6.483, 3.62, 17.985], [0.793, 7.151, 23.732], [0.788, 0.155, 23.734], [4.894, 1.904, 23.311], [7.134, 3.282, 16.123], [0.792, 3.651, 23.732], [10.14, 0.268, 19.943], [3.601, 7.154, 23.674], [4.011, 8.779, 19.551], [10.142, 1.904, 23.309], [3.85, 5.286, 19.48], [7.641, 1.803, 18.113], [8.988, 8.671, 15.949], [6.368, 8.902, 21.912], [8.891, 5.405, 21.724], [9.89, 4.134, 16.76], [2.497, 1.936, 18.133], [5.208, 6.55, 15.191], [8.924, 2.172, 15.986], [2.553, 7.126, 19.948], [5.338, 8.975, 17.824], [10.032, 8.839, 14.213], [5.871, 8.073, 13.7], [7.079, 2.198, 12.802], [8.573, 0.16, 15.84], [0.357, 5.052, 10.648], [3.039, 2.991, 15.253], [1.008, 3.733, 18.291], [3.276, 5.524, 15.652], [3.086, 7.529, 13.675], [4.997, 3.543, 19.494], [2.284, 1.808, 13.383], [10.327, 1.754, 17.947], [1.894, 9.111, 15.136], [6.211, 6.997, 17.264], [8.026, 9.002, 17.882], [7.514, 5.369, 18.082], [1.144, -0.112, 13.09]]}, "notes_on_the_results": {"known_limit": "Where our DFT code holds a lanthanide's 4f shell in the core, it uses pslibrary's PAW files with an added f projector. That projector was set by agreement with VASP, so a repeat in VASP isn't wholly independent. "}, "run_times": ["melt and quench of 2 cells with the learned potential PET-MAD, 64 runs (167 atoms): 2,269 to 6,037 s each on 4 vCPUs (AMD EPYC, Intel Xeon).", "r²SCAN relaxation in our DFT code, 127 runs (167 atoms): 453 to 4,989 s each on 16 vCPUs (AMD EPYC, Intel Xeon).", "HSE06 single point in our DFT code, 4 runs (167 atoms): 740 to 1,771 s each on 16 vCPUs (Intel Xeon).", "r²SCAN relaxation in our DFT code, with no result as it passed its time limit: 21,604 s on 16 vCPUs (Intel Xeon)."]}